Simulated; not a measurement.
{"material": "amorphous Si₅₀Li₃₂Al₁₈ oxide", "family": "silicate glasses and oxynitrides", "design": {"base": "Si", "second": "Al", "second_percent": 18, "third": "Li", "third_percent": 32, "fourth": null, "fourth_percent": 0, "nitrogen": 0}, "nominal_atomic_percent": {"Al": 7.41, "Li": 13.17, "O": 58.85, "Si": 20.58}, "method": "One cell of this glass, which learned potentials quenched from the melt and DFT then relaxed. One cell's values scatter about the glass's. Springs kept the hot anions from pairing. So fast a quench leaves more disorder than a real glass has, and the composition may really crystallise or unmix. VASP then calculated the cells in r²SCAN+rVV10 at one k-point, without spin. A cell counts as relaxed if no force is over 0.15 eV/Å. A learned potential proposes how the ions follow a strain or a field, and directions in which it slides are pinned. That can leave one cell's modulus a fifth too high. The moduli are Voigt's averages, an upper bound. Neighbours are counted within 1.32 times the cation's usual distance to its three nearest anions, and their means are over the cations. The mean bond length averages each kind of bond's median. The formation energy is from the elements' crystals and molecules, whose runs had their own cutoff and k-meshes, with no correction. The electrons' responses are plain r²SCAN's. The spectrum is of independent electrons on a finer mesh, with the empty bands raised by HSE06's shift. Tauc's line is fitted where α is 30,000 to 200,000 per cm, and no gap is given where it ends well below the cells' lowest transitions. The index is at 633 nm, from ε∞ in a finite field, with that spectrum's dispersion.", "check_against_measurements": {"summary": "Against measurements on dense films and bulk glasses of oxides and oxynitrides, this method's mean error, and its root-mean-square error in a change, were: density 1% low and 5% (45 cases); Young's modulus 18% low and 21% (29 cases); index 1% high and 3% (34 cases); dielectric constant κ 3% low and 37% (76 cases); Tauc gap 13% low and 23% (31 cases, and 1 with no value). Over amorphous materials of all sorts, they were 1% high and 2% for 50 bond lengths, and 1% high and 13% for 53 coordination numbers. No formation energy or thermal conductivity was compared.", "properties": {"density": {"bar": "met", "least_change_taken_as_resolved": "12%"}, "Young's modulus": {"bar": "missed, with an error in a change of 21% (23% among films), against a bar of 11% and 64% for predicting no change", "least_change_taken_as_resolved": "26%"}, "refractive index": {"bar": "missed, with an error in a change of 4.1% among films, against a bar of 3.5% and 19% for predicting no change", "least_change_taken_as_resolved": "7%"}, "dielectric constant κ": {"bar": "missed, with an error in a change of 37% (45% among films), against a bar of 15% and 90% for predicting no change", "least_change_taken_as_resolved": "57%"}, "Tauc gap": {"bar": "missed, with an error in a change of 23%, against a bar of 9% and 39% for predicting no change", "least_change_taken_as_resolved": "26%"}, "mean bond length": {"bar": "missed, with an error in a change of 2.7% among films, against a bar of 2% and 22% for predicting no change", "least_change_taken_as_resolved": "4%"}, "mean coordination number": {"bar": "missed, with an error in a change of 13% (15% among films), against a bar of 10% and 69% for predicting no change", "least_change_taken_as_resolved": "17%"}}}, "atoms_in_the_cell": {"Al": 8, "Li": 12, "O": 58, "Si": 20}, "density_g_per_cm3": 2.437, "youngs_modulus_gpa": 76.01, "mean_coordination": 4.15, "mean_bond_length_angstrom": 1.787, "formation_energy_ev_per_atom": -2.93, "bulk_modulus_gpa": 55.021, "shear_modulus_gpa": 29.931, "failures": [], "structure_from_the_learned_potential": {"cubic_cell_side_angstrom": 10.677, "positions_angstrom": {"Al": [[3.384, 1.462, 7.029], [9.4, 0.417, 7.668], [1.683, 0.187, 9.079], [6.546, 4.875, 6.346], [1.647, 2.781, 0.174], [4.749, 10.664, 1.257], [2.139, 6.835, 8.89], [3.395, 3.808, 2.506]], "Li": [[8.037, 3.329, 0.333], [6.07, 8.022, 0.552], [6.125, 2.804, 8.11], [8.456, 0.543, 5.048], [3.129, 9.159, 3.231], [0.048, 8.895, 7.073], [10.355, 6.537, 7.534], [10.264, 9.524, 9.994], [7.868, 8.489, 8.629], [4.214, 6.222, 10.368], [4.987, 2.179, 3.751], [1.695, 5.708, 1.128]], "O": [[2.974, 3.132, 7.135], [7.91, 1.333, 0.78], [5.184, 1.326, 6.822], [5.774, 0.904, 2.486], [3.655, 8.749, 6.287], [7.751, 7.668, 10.239], [4.631, 3.324, 9.062], [3.318, 3.538, 0.696], [7.91, 2.078, 3.375], [2.167, 0.89, 5.981], [6.02, 3.452, 0.489], [3.053, 5.346, 8.776], [3.243, 10.627, 8.148], [1.033, 0.517, 3.741], [9.37, 5.833, 0.658], [6.567, 1.136, 9.021], [0.37, 6.281, 9.225], [6.352, 10.05, 0.396], [8.571, 10.317, 9.381], [7.917, 8.499, 4.785], [7.544, 4.445, 2.279], [5.594, 6.033, 0.995], [0.739, 4.286, 0.24], [8.013, 10.296, 2.94], [3.32, 0.143, 2.45], [1.785, 8.674, 2.032], [6.808, 4.0, 4.851], [4.14, 8.955, 0.949], [10.082, 8.882, 3.36], [10.11, 0.391, 5.904], [2.573, 5.28, 2.744], [3.594, 8.027, 8.792], [9.359, 4.002, 4.221], [1.723, 1.855, 9.437], [0.976, 5.034, 4.875], [1.771, 9.663, 10.347], [5.066, 4.035, 2.803], [0.499, 6.611, 2.762], [1.166, 9.212, 5.499], [7.484, 3.878, 7.492], [9.076, 8.042, 7.207], [4.398, 1.262, 0.1], [2.453, 7.189, 4.581], [7.097, 6.506, 6.301], [9.233, 4.269, 9.375], [3.008, 2.455, 3.497], [9.961, 4.513, 6.84], [10.124, 8.245, 0.848], [2.404, 7.081, 0.067], [5.645, 9.569, 7.852], [9.427, 2.114, 8.009], [1.341, 1.841, 1.577], [4.955, 4.827, 6.968], [7.713, 0.253, 6.825], [1.516, 7.336, 7.197], [0.217, 10.284, 8.303], [8.017, 7.675, 2.208], [9.519, 6.467, 5.213]], "Si": [[0.921, 0.176, 5.321], [7.856, 3.686, 3.705], [10.091, 4.956, 5.278], [2.611, 8.628, 0.561], [2.166, 1.221, 2.802], [8.71, 7.318, 0.734], [7.36, 0.294, 10.227], [4.615, 2.807, 10.586], [7.359, 0.963, 2.312], [8.459, 8.792, 3.305], [8.352, 7.402, 5.93], [3.814, 4.232, 7.912], [6.288, 0.378, 7.549], [6.019, 4.67, 1.657], [0.29, 8.143, 2.251], [2.224, 8.07, 5.941], [9.026, 3.62, 7.879], [4.049, 9.199, 7.827], [10.319, 5.195, 10.166], [1.635, 6.021, 3.791]]}}, "structure_relaxed_by_dft": {"cubic_cell_side_angstrom": 10.682, "positions_angstrom": {"Al": [[3.382, 1.46, 7.027], [9.402, 0.414, 7.67], [1.684, 0.19, 9.089], [6.549, 4.882, 6.353], [1.647, 2.783, 0.173], [4.747, 10.672, 1.262], [2.129, 6.838, 8.897], [3.403, 3.803, 2.516]], "Li": [[8.059, 3.351, 0.328], [6.075, 8.037, 0.58], [6.124, 2.819, 8.121], [8.451, 0.572, 5.048], [3.213, 9.108, 3.189], [0.057, 8.9, 7.09], [10.366, 6.541, 7.528], [10.268, 9.527, 10.004], [7.87, 8.498, 8.636], [4.26, 6.29, 10.311], [4.989, 2.168, 3.764], [1.727, 5.692, 1.12]], "O": [[2.961, 3.13, 7.125], [7.908, 1.335, 0.781], [5.178, 1.32, 6.825], [5.774, 0.891, 2.492], [3.656, 8.757, 6.301], [7.747, 7.671, 10.251], [4.605, 3.315, 9.063], [3.312, 3.536, 0.705], [7.903, 2.081, 3.386], [2.17, 0.879, 5.981], [6.018, 3.458, 0.472], [3.048, 5.354, 8.77], [3.24, 10.632, 8.155], [1.019, 0.526, 3.741], [9.373, 5.834, 0.661], [6.566, 1.144, 9.026], [0.366, 6.29, 9.233], [6.346, 10.058, 0.395], [8.568, 10.322, 9.383], [7.911, 8.5, 4.788], [7.554, 4.441, 2.265], [5.602, 6.043, 0.989], [0.742, 4.286, 0.236], [8.023, 10.303, 2.944], [3.316, 0.133, 2.448], [1.787, 8.678, 2.037], [6.826, 4.031, 4.85], [4.143, 8.952, 0.968], [10.091, 8.882, 3.366], [10.112, 0.39, 5.913], [2.588, 5.277, 2.761], [3.599, 8.027, 8.81], [9.377, 4.006, 4.207], [1.73, 1.859, 9.441], [0.98, 5.048, 4.893], [1.779, 9.67, 10.353], [5.079, 4.018, 2.793], [0.502, 6.607, 2.766], [1.161, 9.219, 5.503], [7.489, 3.885, 7.493], [9.083, 8.059, 7.212], [4.398, 1.26, 0.103], [2.456, 7.201, 4.583], [7.1, 6.511, 6.32], [9.239, 4.267, 9.383], [3.009, 2.445, 3.494], [9.965, 4.511, 6.843], [10.129, 8.245, 0.848], [2.398, 7.087, 0.064], [5.647, 9.575, 7.87], [9.423, 2.109, 8.013], [1.338, 1.839, 1.572], [4.959, 4.815, 6.975], [7.716, 0.252, 6.83], [1.518, 7.355, 7.21], [0.219, 10.298, 8.313], [8.024, 7.68, 2.214], [9.519, 6.47, 5.221]], "Si": [[0.917, 0.176, 5.318], [7.866, 3.696, 3.7], [10.097, 4.959, 5.279], [2.609, 8.63, 0.566], [2.16, 1.213, 2.8], [8.712, 7.32, 0.739], [7.358, 0.297, 10.231], [4.607, 2.809, 10.591], [7.362, 0.962, 2.317], [8.468, 8.8, 3.314], [8.352, 7.411, 5.938], [3.801, 4.23, 7.91], [6.29, 0.379, 7.554], [6.024, 4.671, 1.647], [0.292, 8.141, 2.254], [2.224, 8.083, 5.943], [9.029, 3.619, 7.884], [4.05, 9.203, 7.841], [10.323, 5.198, 10.174], [1.641, 6.023, 3.797]]}}, "run_times": ["melt and quench on the learned potential PET-MAD-S 1.6 (with VASP's single points, to correct its pressure), 6 runs (97 to 104 atoms): 5,881 to 8,848 s each on 4 vCPUs (AMD EPYC).", "r²SCAN+rVV10 relaxation in VASP, 6 runs (97 to 104 atoms): 221 to 488 s each on 16 vCPUs (AMD EPYC, Intel Xeon).", "r²SCAN response to a field in VASP, 4 runs (97 to 104 atoms): 452 to 1,067 s each on 16 vCPUs (AMD EPYC, Intel Xeon).", "r²SCAN+rVV10 force constants in VASP, 4 runs (97 to 104 atoms): 366 to 718 s each on 16 vCPUs (AMD EPYC, Intel Xeon).", "r²SCAN+rVV10 elastic constants in VASP, 6 runs (97 to 104 atoms): 483 to 1,088 s each on 16 vCPUs (AMD EPYC, Intel Xeon).", "HSE06 levels in VASP, 4 runs (97 to 104 atoms): 100 to 178 s each on 16 vCPUs (AMD EPYC).", "r²SCAN optical spectrum in VASP, 4 runs (97 to 104 atoms): 344 to 556 s each on 16 vCPUs (AMD EPYC).", "r²SCAN response to a field in VASP (again, by damped steps, as the Born charges had missed their sum rule) (100 atoms): 1,380 s on 16 vCPUs (AMD EPYC)."]}